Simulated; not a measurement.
{"formula": "Zn3Al5", "space_group": "P4/mmm", "property": "relaxed structure and formation energy", "method": {"name": "r²SCAN", "program": "dft", "known_error": "On alloys and other crystals with few anions or none in our tests, it missed measured formation enthalpies by 0.05 eV per atom and volumes by 1.5% on average. Its competing phases and elements may have used any of our builds. Put on one zero, their energies agreed within 0.13 meV per atom in nine of ten, but about one magnetic run in fifty ended in another state."}, "notes": ["A learned potential took the relaxation's first steps, and DFT finished it. No distortion of lower symmetry was looked for, except any that an order of spins or orbitals brings, so the crystal may be unstable against one.", "The hull is built from a list of measured and predicted phases of these elements, in the same method. Most of those were relaxed by a learned potential and then loosely by DFT, which in a few left the potential's cell as it was.", "The states at the Fermi level are averaged over about 0.1 eV.", "A label such as Zn1 counts that element's sites, in the structure's order.", "The formation energy is relative to hcp Zn and fcc Al.", "Our list of phases has no other structure of this formula, so none was compared."], "structure": {"cell": {"a": 2.812, "c": 15.545}, "sites": [["Zn", "1a", 0, 0, 0], ["Zn", "2h", 0.5, 0.5, 0.1183], ["Al", "1b", 0, 0, 0.5], ["Al", "2g", 0, 0, 0.242], ["Al", "2h", 0.5, 0.5, 0.3721]], "relaxed_in": "r²SCAN", "before_relaxation": {"source": "a calculated one from the Alexandria database", "space_group": "P4/mmm", "cell": {"a": 2.857, "c": 15.675}, "sites": [["Zn", "1a", 0, 0, 0], ["Zn", "2h", 0.5, 0.5, 0.1199], ["Al", "1b", 0, 0, 0.5], ["Al", "2g", 0, 0, 0.244], ["Al", "2h", 0.5, 0.5, 0.3754]]}}, "values": {"formation_energy_eV_per_atom": 0.017, "energy_above_hull_meV_per_atom": 17, "cohesive_energy_eV_per_atom": 2.78, "band_gap_eV": 0.0, "states_at_fermi_level_per_eV_per_atom": 0.33, "unenhanced_sommerfeld_coefficient_mJ_per_K2_per_mol_of_atoms": 0.79, "density_g_per_cm3": 4.47, "volume_Å3_per_atom": 15.37, "magnetic_order": "none", "dimensions_of_bonding": 3, "is_polar": false, "nearest_neighbours_Å": {"Zn–Zn": 2.71, "Zn–Al": 2.77, "Al–Al": 2.81}, "neighbours": {"Zn1": "12 Zn (8 at 2.71 and 4 at 2.81 Å) [cuboctahedron]", "Zn2": "8 Zn (4 at 2.71 and 4 at 2.81 Å) and 4 Al at 2.77 Å [cuboctahedron]", "Al1": "12 Al at 2.81 Å [cuboctahedron]", "Al2": "4 Zn at 2.77 Å and 8 Al (4 at 2.81 and 4 at 2.84 Å) [cuboctahedron]", "Al3": "12 Al (8 at 2.81 and 4 at 2.84 Å) [cuboctahedron]"}, "lowest_mixture_of_other_formulas": [{"formula": "Al", "share_of_atoms": 0.625}, {"formula": "Zn", "share_of_atoms": 0.375}], "energy_above_that_mixture_meV_per_atom": 17}, "notes_on_the_results": {"notes": ["The relaxed crystal is itself among the listed phases, one from Alexandria.", "No lower state came from starting with parallel spins."]}, "run_times": {"relaxation_and_ground_state": ["The learned potential PET-MAD, first guess at the structure, which DFT may not use (8 atoms): 14 s on 4 vCPUs (AMD EPYC).", "r²SCAN single point, 5 runs (8 atoms): from 7 s (64 k-points, spin-polarised) to 11 s (784 k-points) on 4 vCPUs (AMD EPYC), summing to 45 s.", "r²SCAN relaxation, 2 runs (8 atoms): 9 s (507 k-points, 6 steps) and 9 s (784 k-points, 5 steps) on 16 vCPUs (AMD EPYC).", "r²SCAN single point with band energies (8 atoms, 392 k-points, bands at 198 k-points): 10 s on 4 vCPUs (AMD EPYC).", "Together these used 9.4 vCPU-minutes."]}}